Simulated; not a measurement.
{"material": "amorphous Al₀.₉B₀.₁O₁.₅ on 4H-SiC", "family": "amorphous insulators on GaN and silicon carbide", "design": {"channel": "4H-SiC", "host": "Al", "guest": "B", "share": 0.1, "nitrogen": 0}, "what": "one periodic stack of amorphous Al₀.₉B₀.₁O₁.₅ and 4H-SiC(0001), with two interfaces", "formula": "Al43B5C120H24O84Si120", "method": "Quenched from the melt with the learned potential PET-MAD, and partly relaxed in r²SCAN with the channel's inner planes held. The barriers use this stack's line-up, HSE06 edges for the channel, and dielectric-dependent PBE0 edges for the vibrating glass. The channel is two mirrored halves, whose backs are capped with hydrogen and face each other across a gap.", "check_against_measurements": {"summary": "Barriers for holes were compared with 18 photoemission values from three groups, mostly of simple oxides on GaN. A change of insulator within one group's values was 0.63 eV off, against 1.03 eV for predicting no change, but among the metal oxides alone it was hardly better than predicting no change. Barriers for electrons failed the same check (1.6 eV off, no better than no change), and oxynitrides, the interface's own dipole and the other properties are unchecked.", "properties": {"barrier for holes": {"bar": "missed, with an error in a change of 0.63 eV, where 0.5 was allowed and predicting no change gives 1.03", "least_change_taken_as_resolved": "0.65 eV"}}, "failed": {"barrier for electrons": "an error in a change of 1.63 eV, against a bar of 0.50 and 1.60 for predicting no change"}}, "known_limit": "Against 12 measured cases on GaN and SiC, ten of this method's conduction edges were within about 0.8 eV, as often high as low. MgO's was about 3 eV too low, and that of an oxide of Al and Ti 1.5 eV too high. So a change in the barrier for electrons between insulators was no better than predicting none.", "caveats": ["By our own rule, a cell is partly crystallised if its cations' strongest Bragg peak is over half a perfect crystal's. Glassy ones have 0.15 to 0.4 of it, and some lie between.", "The hybrid's gaps of these glasses can miss those of real films by about 2 eV either way. Silica's is 9.9 eV against a measured 8.9 (Afanas'ev and Stesmans, 2000), and MgO's barriers on GaN are 2.3 eV for holes and 0.1 for electrons, against a measured 1.2 and 2.8 (Supardan and colleagues, 2019)."], "against_photoemission": "This very pair wasn't compared. In the check's Al₂O₃ on 4H-SiC, the insulator's conduction edge over the channel's valence edge is 0.82 eV below one group's measured value, and the barrier for holes is 0.71 eV above one group's measured value. This design may miss by another amount.", "quench_ps": 13.8, "partly_crystallised": false, "strongest_bragg_peak_of_the_cations": 0.23, "barriers_ev": {"electrons": 1.214, "holes": 3.017}, "r2scan_gap_at_one_k_point_ev": 2.138, "largest_force_left_ev_angstrom": 0.051, "structure_from_learned_potential": {"lattice_angstrom": [[9.228, 5.328, 0.0], [-9.228, 5.328, 0.0], [0.0, 0.0, 44.704]], "sites_fractional": [["Si", 0.9971, 0.4949, 0.6129], ["Si", 0.1649, 0.837, 0.6157], ["Si", 0.0002, 0.9959, 0.612], ["Si", 0.1729, 0.3372, 0.6129], ["Si", 0.3365, 0.669, 0.6157], ["Si", 0.339, 0.1697, 0.6148], ["Si", 0.5016, 0.5015, 0.613], ["Si", 0.6687, 0.8367, 0.6119], ["Si", 0.5024, 0.0033, 0.6135], ["Si", 0.6674, 0.3327, 0.6124], ["Si", 0.8387, 0.6688, 0.6128], ["Si", 0.8399, 0.1666, 0.6124], ["C", 0.1666, 0.6669, 0.6018], ["C", 0.3351, 0.0015, 0.6003], ["C", 0.1702, 0.1669, 0.6004], ["C", 0.3363, 0.5042, 0.599], ["C", 0.4999, 0.8349, 0.5995], ["C", 0.5023, 0.334, 0.5989], ["C", 0.6702, 0.669, 0.5997], ["C", 0.8361, 0.0006, 0.5979], ["C", 0.6708, 0.1675, 0.5995], ["C", 0.8332, 0.4992, 0.5988], ["C", 0.0017, 0.8328, 0.5979], ["C", 0.0038, 0.3337, 0.5986], ["Si", 0.1668, 0.6669, 0.558], ["Si", 0.3333, 0.0002, 0.5575], ["Si", 0.1677, 0.1667, 0.5573], ["Si", 0.3336, 0.5012, 0.557], ["Si", 0.4992, 0.8333, 0.557], ["Si", 0.5001, 0.3331, 0.5568], ["Si", 0.6674, 0.6671, 0.557], ["Si", 0.8338, 0.0001, 0.5562], ["Si", 0.6672, 0.1667, 0.5568], ["Si", 0.8331, 0.4998, 0.5565], ["Si", 0.0004, 0.8331, 0.5564], ["Si", 0.0008, 0.3335, 0.5565], ["C", 0.1667, 0.5, 0.5427], ["C", 0.3333, 0.8333, 0.5427], ["C", 0.1667, 1.0, 0.5427], ["C", 0.3333, 0.3333, 0.5427], ["C", 0.5, 0.6667, 0.5427], ["C", 0.5, 0.1667, 0.5427], ["C", 0.6667, 0.5, 0.5427], ["C", 0.8333, 0.8333, 0.5427], ["C", 0.6667, 1.0, 0.5427], ["C", 0.8333, 0.3333, 0.5427], ["C", 0.0, 0.6667, 0.5427], ["C", 0.0, 0.1667, 0.5427], ["Si", 0.1667, 0.5, 0.5004], ["Si", 0.3333, 0.8333, 0.5004], ["Si", 0.1667, 1.0, 0.5004], ["Si", 0.3333, 0.3333, 0.5004], ["Si", 0.5, 0.6667, 0.5004], ["Si", 0.5, 0.1667, 0.5004], ["Si", 0.6667, 0.5, 0.5004], ["Si", 0.8333, 0.8333, 0.5004], ["Si", 0.6667, 1.0, 0.5004], ["Si", 0.8333, 0.3333, 0.5004], ["Si", 0.0, 0.6667, 0.5004], ["Si", 0.0, 0.1667, 0.5004], ["C", 0.1667, 0.6667, 0.4863], ["C", 0.3333, 0.0, 0.4863], ["C", 0.1667, 0.1667, 0.4863], ["C", 0.3333, 0.5, 0.4863], ["C", 0.5, 0.8333, 0.4863], ["C", 0.5, 0.3333, 0.4863], ["C", 0.6667, 0.6667, 0.4863], ["C", 0.8333, 0.0, 0.4863], ["C", 0.6667, 0.1667, 0.4863], ["C", 0.8333, 0.5, 0.4863], ["C", 0.0, 0.8333, 0.4863], ["C", 0.0, 0.3333, 0.4863], ["Si", 0.1667, 0.6667, 0.444], ["Si", 0.3333, 0.0, 0.444], ["Si", 0.1667, 0.1667, 0.444], ["Si", 0.3333, 0.5, 0.444], ["Si", 0.5, 0.8333, 0.444], ["Si", 0.5, 0.3333, 0.444], ["Si", 0.6667, 0.6667, 0.444], ["Si", 0.8333, 0.0, 0.444], ["Si", 0.6667, 0.1667, 0.444], ["Si", 0.8333, 0.5, 0.444], ["Si", 0.0, 0.8333, 0.444], ["Si", 0.0, 0.3333, 0.444], ["C", 1.0, 0.5, 0.4301], ["C", 0.1667, 0.8333, 0.4301], ["C", 0.0, 0.0, 0.4301], ["C", 0.1667, 0.3333, 0.4301], ["C", 0.3333, 0.6667, 0.4301], ["C", 0.3333, 0.1667, 0.4301], ["C", 0.5, 0.5, 0.4301], ["C", 0.6667, 0.8333, 0.4301], ["C", 0.5, 1.0, 0.4301], ["C", 0.6667, 0.3333, 0.4301], ["C", 0.8333, 0.6667, 0.4301], ["C", 0.8333, 0.1667, 0.4301], ["Si", 1.0, 0.5, 0.3877], ["Si", 0.1667, 0.8333, 0.3877], ["Si", 0.0, 0.0, 0.3877], ["Si", 0.1667, 0.3333, 0.3877], ["Si", 0.3333, 0.6667, 0.3877], ["Si", 0.3333, 0.1667, 0.3877], ["Si", 0.5, 0.5, 0.3877], ["Si", 0.6667, 0.8333, 0.3877], ["Si", 0.5, 1.0, 0.3877], ["Si", 0.6667, 0.3333, 0.3877], ["Si", 0.8333, 0.6667, 0.3877], ["Si", 0.8333, 0.1667, 0.3877], ["C", 0.1667, 0.6667, 0.3736], ["C", 0.3333, 0.0, 0.3736], ["C", 0.1667, 0.1667, 0.3736], ["C", 0.3333, 0.5, 0.3736], ["C", 0.5, 0.8333, 0.3736], ["C", 0.5, 0.3333, 0.3736], ["C", 0.6667, 0.6667, 0.3736], ["C", 0.8333, 0.0, 0.3736], ["C", 0.6667, 0.1667, 0.3736], ["C", 0.8333, 0.5, 0.3736], ["C", 0.0, 0.8333, 0.3736], ["C", 0.0, 0.3333, 0.3736], ["H", 0.1667, 0.6667, 0.3497], ["H", 0.3333, 0.0, 0.3497], ["H", 0.1667, 0.1667, 0.3497], ["H", 0.3333, 0.5, 0.3497], ["H", 0.5, 0.8333, 0.3497], ["H", 0.5, 0.3333, 0.3497], ["H", 0.6667, 0.6667, 0.3497], ["H", 0.8333, 0.0, 0.3497], ["H", 0.6667, 0.1667, 0.3497], ["H", 0.8333, 0.5, 0.3497], ["H", 0.0, 0.8333, 0.3497], ["H", 0.0, 0.3333, 0.3497], ["Si", 0.0015, 0.5016, 1.0], ["Si", 0.166, 0.8309, 0.0004], ["Si", 0.999, 0.0011, 0.0004], ["Si", 0.1678, 0.3337, 0.9995], ["Si", 0.3334, 0.6631, 0.9957], ["Si", 0.3323, 0.1659, 0.9992], ["Si", 0.5039, 0.5067, 0.9979], ["Si", 0.6658, 0.8333, 0.9994], ["Si", 0.4957, 1.0, 0.9985], ["Si", 0.6657, 0.3334, 0.0088], ["Si", 0.8291, 0.6667, 0.0006], ["Si", 0.8346, 0.1694, 0.9997], ["C", 0.1684, 0.6649, 0.0133], ["C", 0.3319, 0.0004, 0.0141], ["C", 0.1674, 0.1671, 0.0138], ["C", 0.3351, 0.5006, 0.0128], ["C", 0.4969, 0.8332, 0.0121], ["C", 0.4992, 0.3358, 0.0134], ["C", 0.6662, 0.6679, 0.0149], ["C", 0.8325, 0.0021, 0.0137], ["C", 0.6651, 0.1652, 0.0141], ["C", 0.8341, 0.5013, 0.0145], ["C", 0.9982, 0.8325, 0.0137], ["C", 0.0009, 0.335, 0.014], ["Si", 0.1681, 0.6661, 0.0557], ["Si", 0.3327, 0.9995, 0.0561], ["Si", 0.1667, 0.1666, 0.0561], ["Si", 0.334, 0.5011, 0.0553], ["Si", 0.4983, 0.8324, 0.0551], ["Si", 0.4989, 0.3341, 0.0568], ["Si", 0.6662, 0.6672, 0.0564], ["Si", 0.8333, 0.0003, 0.056], ["Si", 0.6662, 0.1652, 0.0571], ["Si", 0.8343, 0.501, 0.0574], ["Si", 0.9996, 0.8336, 0.0561], ["Si", 0.001, 0.3338, 0.0561], ["C", 0.1667, 0.5, 0.0703], ["C", 0.3333, 0.8333, 0.0703], ["C", 0.1667, 1.0, 0.0703], ["C", 0.3333, 0.3333, 0.0703], ["C", 0.5, 0.6667, 0.0703], ["C", 0.5, 0.1667, 0.0703], ["C", 0.6667, 0.5, 0.0703], ["C", 0.8333, 0.8333, 0.0703], ["C", 0.6667, 1.0, 0.0703], ["C", 0.8333, 0.3333, 0.0703], ["C", 0.0, 0.6667, 0.0703], ["C", 0.0, 0.1667, 0.0703], ["Si", 0.1667, 0.5, 0.1126], ["Si", 0.3333, 0.8333, 0.1126], ["Si", 0.1667, 1.0, 0.1126], ["Si", 0.3333, 0.3333, 0.1126], ["Si", 0.5, 0.6667, 0.1126], ["Si", 0.5, 0.1667, 0.1126], ["Si", 0.6667, 0.5, 0.1126], ["Si", 0.8333, 0.8333, 0.1126], ["Si", 0.6667, 1.0, 0.1126], ["Si", 0.8333, 0.3333, 0.1126], ["Si", 0.0, 0.6667, 0.1126], ["Si", 0.0, 0.1667, 0.1126], ["C", 0.1667, 0.6667, 0.1268], ["C", 0.3333, 0.0, 0.1268], ["C", 0.1667, 0.1667, 0.1268], ["C", 0.3333, 0.5, 0.1268], ["C", 0.5, 0.8333, 0.1268], ["C", 0.5, 0.3333, 0.1268], ["C", 0.6667, 0.6667, 0.1268], ["C", 0.8333, 0.0, 0.1268], ["C", 0.6667, 0.1667, 0.1268], ["C", 0.8333, 0.5, 0.1268], ["C", 0.0, 0.8333, 0.1268], ["C", 0.0, 0.3333, 0.1268], ["Si", 0.1667, 0.6667, 0.169], ["Si", 0.3333, 0.0, 0.169], ["Si", 0.1667, 0.1667, 0.169], ["Si", 0.3333, 0.5, 0.169], ["Si", 0.5, 0.8333, 0.169], ["Si", 0.5, 0.3333, 0.169], ["Si", 0.6667, 0.6667, 0.169], ["Si", 0.8333, 0.0, 0.169], ["Si", 0.6667, 0.1667, 0.169], ["Si", 0.8333, 0.5, 0.169], ["Si", 0.0, 0.8333, 0.169], ["Si", 0.0, 0.3333, 0.169], ["C", 1.0, 0.5, 0.1829], ["C", 0.1667, 0.8333, 0.1829], ["C", 0.0, 0.0, 0.1829], ["C", 0.1667, 0.3333, 0.1829], ["C", 0.3333, 0.6667, 0.1829], ["C", 0.3333, 0.1667, 0.1829], ["C", 0.5, 0.5, 0.1829], ["C", 0.6667, 0.8333, 0.1829], ["C", 0.5, 1.0, 0.1829], ["C", 0.6667, 0.3333, 0.1829], ["C", 0.8333, 0.6667, 0.1829], ["C", 0.8333, 0.1667, 0.1829], ["Si", 1.0, 0.5, 0.2253], ["Si", 0.1667, 0.8333, 0.2253], ["Si", 0.0, 0.0, 0.2253], ["Si", 0.1667, 0.3333, 0.2253], ["Si", 0.3333, 0.6667, 0.2253], ["Si", 0.3333, 0.1667, 0.2253], ["Si", 0.5, 0.5, 0.2253], ["Si", 0.6667, 0.8333, 0.2253], ["Si", 0.5, 1.0, 0.2253], ["Si", 0.6667, 0.3333, 0.2253], ["Si", 0.8333, 0.6667, 0.2253], ["Si", 0.8333, 0.1667, 0.2253], ["C", 0.1667, 0.6667, 0.2394], ["C", 0.3333, 0.0, 0.2394], ["C", 0.1667, 0.1667, 0.2394], ["C", 0.3333, 0.5, 0.2394], ["C", 0.5, 0.8333, 0.2394], ["C", 0.5, 0.3333, 0.2394], ["C", 0.6667, 0.6667, 0.2394], ["C", 0.8333, 0.0, 0.2394], ["C", 0.6667, 0.1667, 0.2394], ["C", 0.8333, 0.5, 0.2394], ["C", 0.0, 0.8333, 0.2394], ["C", 0.0, 0.3333, 0.2394], ["H", 0.1667, 0.6667, 0.2633], ["H", 0.3333, 0.0, 0.2633], ["H", 0.1667, 0.1667, 0.2633], ["H", 0.3333, 0.5, 0.2633], ["H", 0.5, 0.8333, 0.2633], ["H", 0.5, 0.3333, 0.2633], ["H", 0.6667, 0.6667, 0.2633], ["H", 0.8333, 0.0, 0.2633], ["H", 0.6667, 0.1667, 0.2633], ["H", 0.8333, 0.5, 0.2633], ["H", 0.0, 0.8333, 0.2633], ["H", 0.0, 0.3333, 0.2633], ["O", 0.4186, 0.8085, 0.7013], ["O", 0.1664, 0.9551, 0.8166], ["O", 0.8669, 0.0575, 0.7529], ["O", 0.3296, 0.6499, 0.9591], ["Al", 0.6882, 0.2748, 0.8928], ["O", 0.6709, 0.332, 0.6506], ["O", 0.718, 0.6155, 0.9104], ["O", 0.4629, 0.1531, 0.8439], ["O", 0.9526, 0.53, 0.7503], ["O", 0.0325, 0.9457, 0.874], ["O", 0.082, 0.1102, 0.9165], ["Al", 0.8932, 0.501, 0.8453], ["Al", 0.2976, 0.3507, 0.8659], ["O", 0.5262, 0.6805, 0.9087], ["Al", 0.6451, 0.4491, 0.7228], ["O", 0.0071, 0.1519, 0.6909], ["Al", 0.1499, 0.2984, 0.9262], ["Al", 0.8463, 0.994, 0.6707], ["O", 0.08, 0.1415, 0.7809], ["Al", 0.3612, 0.076, 0.8815], ["O", 0.5991, 0.029, 0.753], ["Al", 0.8282, 0.4966, 0.6659], ["O", 0.2613, 0.1706, 0.8775], ["O", 0.5574, 0.7119, 0.8447], ["Al", 0.8862, 0.7858, 0.8945], ["O", 0.518, 0.3509, 0.6952], ["O", 0.664, 0.9168, 0.8083], ["O", 0.2836, 0.0855, 0.7596], ["O", 0.5111, 0.1808, 0.9064], ["O", 0.4802, 0.3463, 0.8042], ["O", 0.5984, 0.307, 0.7492], ["O", 0.4942, 0.4974, 0.6486], ["O", 0.9776, 0.9706, 0.6483], ["O", 0.8402, 0.2933, 0.7144], ["O", 0.6654, 0.8218, 0.9639], ["O", 0.0708, 0.201, 0.8678], ["O", 0.8641, 0.8642, 0.6975], ["Al", 0.9029, 0.3385, 0.9423], ["Al", 0.5973, 0.6256, 0.8763], ["B", 0.9742, 0.9977, 0.9348], ["O", 0.6314, 0.6389, 0.7935], ["Al", 0.9064, 0.4365, 0.7852], ["O", 0.3865, 0.4083, 0.7603], ["O", 0.5179, 0.1022, 0.7068], ["Al", 0.8354, 0.5698, 0.9322], ["O", 0.0262, 0.6884, 0.853], ["O", 0.7215, 0.4013, 0.8636], ["O", 0.5139, 0.0176, 0.6509], ["O", 0.3567, 0.6895, 0.6525], ["Al", 0.5084, 0.1942, 0.6736], ["Al", 0.2028, 0.7256, 0.8682], ["O", 0.2314, 0.6893, 0.9061], ["O", 0.0138, 0.8417, 0.7574], ["O", 0.8125, 0.6489, 0.9644], ["O", 0.831, 0.1846, 0.9638], ["Al", 0.3404, 0.9831, 0.8248], ["Al", 0.0095, 0.845, 0.8401], ["Al", 0.7772, 0.9134, 0.7247], ["Al", 0.412, 0.0895, 0.9402], ["Al", 0.7216, 0.7885, 0.822], ["Al", 0.7308, 0.0538, 0.7802], ["Al", 0.4492, 0.9361, 0.7288], ["O", 0.8551, 0.6597, 0.6494], ["O", 0.495, 0.4391, 0.8629], ["O", 0.1646, 0.8218, 0.9648], ["Al", 0.9528, 0.2686, 0.8762], ["O", 0.003, 0.0102, 0.9641], ["O", 0.3006, 0.9104, 0.8619], ["O", 0.7875, 0.7304, 0.8592], ["O", 0.2307, 0.5705, 0.7397], ["O", 0.3791, 0.8679, 0.8047], ["Al", 0.2963, 0.6227, 0.6922], ["O", 0.8625, 0.163, 0.6493], ["O", 0.8161, 0.2458, 0.7815], ["O", 0.1494, 0.8519, 0.651], ["O", 0.3473, 0.1755, 0.9632], ["O", 0.7012, 0.975, 0.6969], ["Al", 0.3896, 0.3941, 0.6785], ["Al", 0.0137, 0.3138, 0.6699], ["Al", 0.4254, 0.2615, 0.7672], ["O", 0.8091, 0.5302, 0.703], ["O", 0.0112, 0.422, 0.8509], ["O", 0.2731, 0.9705, 0.9156], ["Al", 0.4613, 0.7741, 0.8213], ["O", 0.9833, 0.4997, 0.9634], ["Al", 0.5452, 0.8869, 0.6714], ["O", 0.0092, 0.3289, 0.914], ["O", 0.2773, 0.4091, 0.8287], ["O", 0.3623, 0.1863, 0.6516], ["O", 0.6738, 0.8621, 0.6484], ["Al", 0.1676, 0.7912, 0.9277], ["O", 0.4956, 0.0197, 0.9626], ["O", 0.7288, 0.6056, 0.747], ["O", 0.1097, 0.4688, 0.6936], ["O", 0.1437, 0.0278, 0.7019], ["O", 0.8163, 0.4828, 0.8109], ["O", 0.0645, 0.7718, 0.7078], ["Al", 0.3447, 0.6169, 0.9204], ["B", 0.13, 0.1488, 0.6997], ["Al", 0.2592, 0.6834, 0.7719], ["O", 0.8595, 0.888, 0.9215], ["Al", 0.9221, 0.6681, 0.7334], ["O", 0.3939, 0.534, 0.7019], ["Al", 0.6404, 0.6809, 0.9403], ["O", 0.291, 0.6616, 0.8463], ["O", 0.2482, 0.2791, 0.7065], ["Al", 0.1756, 0.9264, 0.7346], ["B", 0.0092, 0.1718, 0.76], ["O", 0.6644, 0.7862, 0.7509], ["O", 0.9881, 0.7106, 0.9131], ["O", 0.1629, 0.3317, 0.9634], ["O", 0.175, 0.347, 0.6495], ["Al", 0.6758, 0.2009, 0.7334], ["Al", 0.1772, 0.5013, 0.8268], ["B", 0.6747, 0.6789, 0.7639], ["Al", 0.0147, 0.4273, 0.7284], ["O", 0.5205, 0.5218, 0.9619], ["Al", 0.0237, 0.8619, 0.6774], ["O", 0.38, 0.6337, 0.7927], ["O", 0.7838, 0.3876, 0.9243], ["B", 0.1042, 0.0982, 0.8822], ["O", 0.9074, 0.8702, 0.8115], ["O", 0.2836, 0.8414, 0.7483], ["O", 0.0741, 0.3062, 0.7464], ["O", 0.7696, 0.181, 0.8807], ["Al", 0.273, 0.4245, 0.7332], ["O", 0.2823, 0.4327, 0.9023], ["Al", 0.0644, 0.9715, 0.7865], ["O", 0.9617, 0.4581, 0.6495], ["Al", 0.5643, 0.3462, 0.8386], ["Al", 0.4282, 0.4898, 0.7981], ["O", 0.1018, 0.5414, 0.7955]]}, "structure_after_r2scan": {"lattice_angstrom": [[9.228, 5.328, 0.0], [-9.228, 5.328, 0.0], [0.0, 0.0, 44.704]], "sites_fractional": [["Si", 0.9949, 0.4926, 0.6128], ["Si", 0.1629, 0.8347, 0.6155], ["Si", 0.9969, 0.9925, 0.6118], ["Si", 0.171, 0.3343, 0.6123], ["Si", 0.3348, 0.6665, 0.6155], ["Si", 0.3361, 0.1673, 0.6144], ["Si", 0.4999, 0.4986, 0.6129], ["Si", 0.6663, 0.8337, 0.6114], ["Si", 0.5, 0.0006, 0.6133], ["Si", 0.6647, 0.3296, 0.6122], ["Si", 0.837, 0.6665, 0.6129], ["Si", 0.8369, 0.1634, 0.6119], ["C", 0.165, 0.6647, 0.6019], ["C", 0.3332, 0.9993, 0.6002], ["C", 0.1673, 0.1639, 0.6002], ["C", 0.3348, 0.5019, 0.599], ["C", 0.4978, 0.8326, 0.5993], ["C", 0.5002, 0.3316, 0.5986], ["C", 0.6685, 0.6666, 0.5998], ["C", 0.8336, 0.998, 0.5976], ["C", 0.6685, 0.165, 0.5994], ["C", 0.8311, 0.4969, 0.5987], ["C", 1.0, 0.8304, 0.5978], ["C", 0.0018, 0.3315, 0.5984], ["Si", 0.1665, 0.6664, 0.558], ["Si", 0.3329, 0.9998, 0.5574], ["Si", 0.1672, 0.166, 0.5572], ["Si", 0.3335, 0.5009, 0.5569], ["Si", 0.4988, 0.8329, 0.5569], ["Si", 0.4998, 0.3327, 0.5567], ["Si", 0.6673, 0.6666, 0.557], ["Si", 0.8334, 0.9996, 0.5561], ["Si", 0.6668, 0.1662, 0.5568], ["Si", 0.8327, 0.4995, 0.5566], ["Si", 1.0, 0.8326, 0.5564], ["Si", 0.0005, 0.3332, 0.5565], ["C", 0.1667, 0.5, 0.5427], ["C", 0.3333, 0.8333, 0.5427], ["C", 0.1667, 1.0, 0.5427], ["C", 0.3333, 0.3333, 0.5427], ["C", 0.5, 0.6667, 0.5427], ["C", 0.5, 0.1667, 0.5427], ["C", 0.6667, 0.5, 0.5427], ["C", 0.8333, 0.8333, 0.5427], ["C", 0.6667, 1.0, 0.5427], ["C", 0.8333, 0.3333, 0.5427], ["C", 0.0, 0.6667, 0.5427], ["C", 0.0, 0.1667, 0.5427], ["Si", 0.1667, 0.5, 0.5004], ["Si", 0.3333, 0.8333, 0.5004], ["Si", 0.1667, 1.0, 0.5004], ["Si", 0.3333, 0.3333, 0.5004], ["Si", 0.5, 0.6667, 0.5004], ["Si", 0.5, 0.1667, 0.5004], ["Si", 0.6667, 0.5, 0.5004], ["Si", 0.8333, 0.8333, 0.5004], ["Si", 0.6667, 1.0, 0.5004], ["Si", 0.8333, 0.3333, 0.5004], ["Si", 0.0, 0.6667, 0.5004], ["Si", 0.0, 0.1667, 0.5004], ["C", 0.1667, 0.6667, 0.4863], ["C", 0.3333, 0.0, 0.4863], ["C", 0.1667, 0.1667, 0.4863], ["C", 0.3333, 0.5, 0.4863], ["C", 0.5, 0.8333, 0.4863], ["C", 0.5, 0.3333, 0.4863], ["C", 0.6667, 0.6667, 0.4863], ["C", 0.8333, 0.0, 0.4863], ["C", 0.6667, 0.1667, 0.4863], ["C", 0.8333, 0.5, 0.4863], ["C", 0.0, 0.8333, 0.4863], ["C", 0.0, 0.3333, 0.4863], ["Si", 0.1667, 0.6667, 0.444], ["Si", 0.3333, 0.0, 0.444], ["Si", 0.1667, 0.1667, 0.444], ["Si", 0.3333, 0.5, 0.444], ["Si", 0.5, 0.8333, 0.444], ["Si", 0.5, 0.3333, 0.444], ["Si", 0.6667, 0.6667, 0.444], ["Si", 0.8333, 0.0, 0.444], ["Si", 0.6667, 0.1667, 0.444], ["Si", 0.8333, 0.5, 0.444], ["Si", 0.0, 0.8333, 0.444], ["Si", 0.0, 0.3333, 0.444], ["C", 1.0, 0.5, 0.4301], ["C", 0.1667, 0.8333, 0.4301], ["C", 0.0, 0.0, 0.4301], ["C", 0.1667, 0.3333, 0.4301], ["C", 0.3333, 0.6667, 0.4301], ["C", 0.3333, 0.1667, 0.4301], ["C", 0.5, 0.5, 0.4301], ["C", 0.6667, 0.8333, 0.4301], ["C", 0.5, 1.0, 0.4301], ["C", 0.6667, 0.3333, 0.4301], ["C", 0.8333, 0.6667, 0.4301], ["C", 0.8333, 0.1667, 0.4301], ["Si", 1.0, 0.5, 0.3877], ["Si", 0.1667, 0.8333, 0.3877], ["Si", 0.0, 0.0, 0.3877], ["Si", 0.1667, 0.3333, 0.3877], ["Si", 0.3333, 0.6667, 0.3877], ["Si", 0.3333, 0.1667, 0.3877], ["Si", 0.5, 0.5, 0.3877], ["Si", 0.6667, 0.8333, 0.3877], ["Si", 0.5, 1.0, 0.3877], ["Si", 0.6667, 0.3333, 0.3877], ["Si", 0.8333, 0.6667, 0.3877], ["Si", 0.8333, 0.1667, 0.3877], ["C", 0.1667, 0.6667, 0.3736], ["C", 0.3333, 0.0, 0.3736], ["C", 0.1667, 0.1667, 0.3736], ["C", 0.3333, 0.5, 0.3736], ["C", 0.5, 0.8333, 0.3736], ["C", 0.5, 0.3333, 0.3736], ["C", 0.6667, 0.6667, 0.3736], ["C", 0.8333, 0.0, 0.3736], ["C", 0.6667, 0.1667, 0.3736], ["C", 0.8333, 0.5, 0.3736], ["C", 0.0, 0.8333, 0.3736], ["C", 0.0, 0.3333, 0.3736], ["H", 0.1667, 0.6667, 0.3497], ["H", 0.3333, 0.0, 0.3497], ["H", 0.1667, 0.1667, 0.3497], ["H", 0.3333, 0.5, 0.3497], ["H", 0.5, 0.8333, 0.3497], ["H", 0.5, 0.3333, 0.3497], ["H", 0.6667, 0.6667, 0.3497], ["H", 0.8333, 0.0, 0.3497], ["H", 0.6667, 0.1667, 0.3497], ["H", 0.8333, 0.5, 0.3497], ["H", 0.0, 0.8333, 0.3497], ["H", 0.0, 0.3333, 0.3497], ["Si", 0.0015, 0.502, 0.0001], ["Si", 0.1655, 0.8315, 0.0004], ["Si", 0.9991, 0.0019, 0.0001], ["Si", 0.1674, 0.3344, 0.9995], ["Si", 0.333, 0.6645, 0.996], ["Si", 0.3326, 0.167, 0.9996], ["Si", 0.5029, 0.5066, 0.998], ["Si", 0.6659, 0.834, 0.9993], ["Si", 0.4962, 0.0008, 0.9988], ["Si", 0.6655, 0.3338, 0.0084], ["Si", 0.829, 0.6671, 0.0006], ["Si", 0.8342, 0.1704, 0.9996], ["C", 0.1682, 0.6659, 0.0134], ["C", 0.3314, 0.0004, 0.0142], ["C", 0.1669, 0.1676, 0.0138], ["C", 0.3344, 0.5012, 0.0128], ["C", 0.4975, 0.8339, 0.0121], ["C", 0.4994, 0.3366, 0.0136], ["C", 0.6661, 0.6684, 0.0148], ["C", 0.8325, 0.0027, 0.0134], ["C", 0.6651, 0.1659, 0.0143], ["C", 0.8339, 0.5016, 0.0145], ["C", 0.9982, 0.8335, 0.0135], ["C", 0.0009, 0.3353, 0.014], ["Si", 0.168, 0.6661, 0.0557], ["Si", 0.3325, 0.9994, 0.056], ["Si", 0.1665, 0.1665, 0.056], ["Si", 0.3338, 0.5011, 0.0553], ["Si", 0.4984, 0.8325, 0.0551], ["Si", 0.4992, 0.3342, 0.0568], ["Si", 0.6662, 0.6672, 0.0562], ["Si", 0.8333, 0.0005, 0.0558], ["Si", 0.6662, 0.1656, 0.057], ["Si", 0.8339, 0.5007, 0.0573], ["Si", 0.9994, 0.8338, 0.056], ["Si", 0.0009, 0.3338, 0.056], ["C", 0.1667, 0.5, 0.0703], ["C", 0.3333, 0.8333, 0.0703], ["C", 0.1667, 1.0, 0.0703], ["C", 0.3333, 0.3333, 0.0703], ["C", 0.5, 0.6667, 0.0703], ["C", 0.5, 0.1667, 0.0703], ["C", 0.6667, 0.5, 0.0703], ["C", 0.8333, 0.8333, 0.0703], ["C", 0.6667, 1.0, 0.0703], ["C", 0.8333, 0.3333, 0.0703], ["C", 0.0, 0.6667, 0.0703], ["C", 0.0, 0.1667, 0.0703], ["Si", 0.1667, 0.5, 0.1126], ["Si", 0.3333, 0.8333, 0.1126], ["Si", 0.1667, 1.0, 0.1126], ["Si", 0.3333, 0.3333, 0.1126], ["Si", 0.5, 0.6667, 0.1126], ["Si", 0.5, 0.1667, 0.1126], ["Si", 0.6667, 0.5, 0.1126], ["Si", 0.8333, 0.8333, 0.1126], ["Si", 0.6667, 1.0, 0.1126], ["Si", 0.8333, 0.3333, 0.1126], ["Si", 0.0, 0.6667, 0.1126], ["Si", 0.0, 0.1667, 0.1126], ["C", 0.1667, 0.6667, 0.1268], ["C", 0.3333, 0.0, 0.1268], ["C", 0.1667, 0.1667, 0.1268], ["C", 0.3333, 0.5, 0.1268], ["C", 0.5, 0.8333, 0.1268], ["C", 0.5, 0.3333, 0.1268], ["C", 0.6667, 0.6667, 0.1268], ["C", 0.8333, 0.0, 0.1268], ["C", 0.6667, 0.1667, 0.1268], ["C", 0.8333, 0.5, 0.1268], ["C", 0.0, 0.8333, 0.1268], ["C", 0.0, 0.3333, 0.1268], ["Si", 0.1667, 0.6667, 0.169], ["Si", 0.3333, 0.0, 0.169], ["Si", 0.1667, 0.1667, 0.169], ["Si", 0.3333, 0.5, 0.169], ["Si", 0.5, 0.8333, 0.169], ["Si", 0.5, 0.3333, 0.169], ["Si", 0.6667, 0.6667, 0.169], ["Si", 0.8333, 0.0, 0.169], ["Si", 0.6667, 0.1667, 0.169], ["Si", 0.8333, 0.5, 0.169], ["Si", 0.0, 0.8333, 0.169], ["Si", 0.0, 0.3333, 0.169], ["C", 1.0, 0.5, 0.1829], ["C", 0.1667, 0.8333, 0.1829], ["C", 0.0, 0.0, 0.1829], ["C", 0.1667, 0.3333, 0.1829], ["C", 0.3333, 0.6667, 0.1829], ["C", 0.3333, 0.1667, 0.1829], ["C", 0.5, 0.5, 0.1829], ["C", 0.6667, 0.8333, 0.1829], ["C", 0.5, 1.0, 0.1829], ["C", 0.6667, 0.3333, 0.1829], ["C", 0.8333, 0.6667, 0.1829], ["C", 0.8333, 0.1667, 0.1829], ["Si", 1.0, 0.5, 0.2253], ["Si", 0.1667, 0.8333, 0.2253], ["Si", 0.0, 0.0, 0.2253], ["Si", 0.1667, 0.3333, 0.2253], ["Si", 0.3333, 0.6667, 0.2253], ["Si", 0.3333, 0.1667, 0.2253], ["Si", 0.5, 0.5, 0.2253], ["Si", 0.6667, 0.8333, 0.2253], ["Si", 0.5, 1.0, 0.2253], ["Si", 0.6667, 0.3333, 0.2253], ["Si", 0.8333, 0.6667, 0.2253], ["Si", 0.8333, 0.1667, 0.2253], ["C", 0.1667, 0.6667, 0.2394], ["C", 0.3333, 0.0, 0.2394], ["C", 0.1667, 0.1667, 0.2394], ["C", 0.3333, 0.5, 0.2394], ["C", 0.5, 0.8333, 0.2394], ["C", 0.5, 0.3333, 0.2394], ["C", 0.6667, 0.6667, 0.2394], ["C", 0.8333, 0.0, 0.2394], ["C", 0.6667, 0.1667, 0.2394], ["C", 0.8333, 0.5, 0.2394], ["C", 0.0, 0.8333, 0.2394], ["C", 0.0, 0.3333, 0.2394], ["H", 0.1667, 0.6667, 0.2633], ["H", 0.3333, 0.0, 0.2633], ["H", 0.1667, 0.1667, 0.2633], ["H", 0.3333, 0.5, 0.2633], ["H", 0.5, 0.8333, 0.2633], ["H", 0.5, 0.3333, 0.2633], ["H", 0.6667, 0.6667, 0.2633], ["H", 0.8333, 0.0, 0.2633], ["H", 0.6667, 0.1667, 0.2633], ["H", 0.8333, 0.5, 0.2633], ["H", 0.0, 0.8333, 0.2633], ["H", 0.0, 0.3333, 0.2633], ["O", 0.4097, 0.7965, 0.7016], ["O", 0.1819, 0.9692, 0.8159], ["O", 0.8581, 0.0491, 0.7514], ["O", 0.3293, 0.6535, 0.9593], ["Al", 0.6871, 0.2825, 0.8922], ["O", 0.6658, 0.3262, 0.6503], ["O", 0.7165, 0.6214, 0.9107], ["O", 0.4684, 0.1672, 0.8476], ["O", 0.9502, 0.5187, 0.7493], ["O", 0.032, 0.9539, 0.8734], ["O", 0.0816, 0.1178, 0.9162], ["Al", 0.8936, 0.5102, 0.8449], ["Al", 0.2958, 0.358, 0.8661], ["O", 0.5237, 0.6857, 0.9088], ["Al", 0.6377, 0.4409, 0.7227], ["O", 0.9997, 0.1428, 0.6902], ["Al", 0.149, 0.3054, 0.9263], ["Al", 0.8369, 0.985, 0.6703], ["O", 0.0702, 0.1338, 0.78], ["Al", 0.3611, 0.0859, 0.8832], ["O", 0.5938, 0.0224, 0.7528], ["Al", 0.8228, 0.4896, 0.6658], ["O", 0.2605, 0.1788, 0.8778], ["O", 0.5556, 0.7155, 0.8438], ["Al", 0.8844, 0.792, 0.8939], ["O", 0.5134, 0.34, 0.6949], ["O", 0.6781, 0.9151, 0.807], ["O", 0.2695, 0.0769, 0.7591], ["O", 0.5134, 0.188, 0.9077], ["O", 0.4733, 0.344, 0.8047], ["O", 0.5839, 0.2965, 0.7493], ["O", 0.4927, 0.4912, 0.6484], ["O", 0.969, 0.9624, 0.6479], ["O", 0.8169, 0.278, 0.7137], ["O", 0.666, 0.8225, 0.9637], ["O", 0.0699, 0.2087, 0.8674], ["O", 0.8545, 0.854, 0.6968], ["Al", 0.9004, 0.3417, 0.9423], ["Al", 0.5942, 0.6347, 0.8761], ["B", 0.9747, 0.0033, 0.9345], ["O", 0.6286, 0.6344, 0.7937], ["Al", 0.9061, 0.4307, 0.7851], ["O", 0.376, 0.402, 0.7607], ["O", 0.4983, 0.0858, 0.7071], ["Al", 0.8348, 0.5759, 0.9317], ["O", 0.0289, 0.6968, 0.8524], ["O", 0.7226, 0.4131, 0.8634], ["O", 0.5081, 0.012, 0.6509], ["O", 0.3567, 0.6872, 0.6525], ["Al", 0.5011, 0.1822, 0.6731], ["Al", 0.2053, 0.7349, 0.8679], ["O", 0.2332, 0.6976, 0.9058], ["O", 0.0103, 0.8321, 0.7572], ["O", 0.8118, 0.6492, 0.9644], ["O", 0.8302, 0.1875, 0.9637], ["Al", 0.3561, 0.0027, 0.8272], ["Al", 0.0301, 0.8609, 0.8397], ["Al", 0.7665, 0.9024, 0.7241], ["Al", 0.4156, 0.0941, 0.9411], ["Al", 0.7283, 0.7883, 0.8224], ["Al", 0.7281, 0.0514, 0.7801], ["Al", 0.4418, 0.9218, 0.7295], ["O", 0.8551, 0.6565, 0.6496], ["O", 0.4929, 0.4473, 0.8632], ["O", 0.1632, 0.8214, 0.9648], ["Al", 0.9523, 0.2763, 0.876], ["O", 0.0042, 0.0113, 0.9638], ["O", 0.2923, 0.9205, 0.863], ["O", 0.7806, 0.7346, 0.8598], ["O", 0.2345, 0.5622, 0.7369], ["O", 0.4316, 0.92, 0.8087], ["Al", 0.2878, 0.6099, 0.6935], ["O", 0.8583, 0.1572, 0.6488], ["O", 0.8193, 0.2417, 0.7826], ["O", 0.1467, 0.8491, 0.6509], ["O", 0.3495, 0.1789, 0.9637], ["O", 0.6895, 0.9628, 0.6964], ["Al", 0.3844, 0.3796, 0.6771], ["Al", 0.0116, 0.3049, 0.6684], ["Al", 0.413, 0.2543, 0.7679], ["O", 0.8023, 0.5227, 0.7029], ["O", 0.0133, 0.4325, 0.8512], ["O", 0.2744, 0.9775, 0.9168], ["Al", 0.4725, 0.7888, 0.82], ["O", 0.985, 0.5005, 0.9636], ["Al", 0.5316, 0.8713, 0.6707], ["O", 0.0072, 0.3332, 0.9139], ["O", 0.2782, 0.4188, 0.8287], ["O", 0.3577, 0.1843, 0.6514], ["O", 0.668, 0.8571, 0.6479], ["Al", 0.1665, 0.7969, 0.9277], ["O", 0.4976, 0.0214, 0.9628], ["O", 0.7247, 0.5954, 0.7475], ["O", 0.0967, 0.4542, 0.6933], ["O", 0.1329, 0.0148, 0.7012], ["O", 0.8226, 0.4873, 0.8099], ["O", 0.0578, 0.7611, 0.7073], ["Al", 0.3434, 0.6234, 0.9207], ["B", 0.1211, 0.1365, 0.6991], ["Al", 0.2482, 0.6612, 0.7687], ["O", 0.8607, 0.8965, 0.9207], ["Al", 0.917, 0.6581, 0.7334], ["O", 0.384, 0.5175, 0.7003], ["Al", 0.6347, 0.6792, 0.9405], ["O", 0.2904, 0.6764, 0.844], ["O", 0.2412, 0.265, 0.706], ["Al", 0.168, 0.9163, 0.7336], ["B", 0.999, 0.1622, 0.7591], ["O", 0.6542, 0.7718, 0.7495], ["O", 0.9879, 0.7173, 0.9125], ["O", 0.1628, 0.3338, 0.9635], ["O", 0.1732, 0.341, 0.649], ["Al", 0.6543, 0.1875, 0.7326], ["Al", 0.1776, 0.5097, 0.827], ["B", 0.6696, 0.6703, 0.7638], ["Al", 0.9911, 0.4031, 0.7268], ["O", 0.5172, 0.521, 0.962], ["Al", 0.0125, 0.8487, 0.6764], ["O", 0.3823, 0.6452, 0.7914], ["O", 0.7855, 0.3946, 0.9237], ["B", 0.1033, 0.1059, 0.8821], ["O", 0.9162, 0.8652, 0.8116], ["O", 0.2776, 0.8292, 0.7498], ["O", 0.0639, 0.2966, 0.7449], ["O", 0.7693, 0.1902, 0.8796], ["Al", 0.2646, 0.4098, 0.7319], ["O", 0.2798, 0.4404, 0.9023], ["Al", 0.0728, 0.9714, 0.7851], ["O", 0.9571, 0.453, 0.6491], ["Al", 0.5616, 0.3552, 0.8396], ["Al", 0.4252, 0.4933, 0.7979], ["O", 0.1021, 0.5341, 0.794]]}, "definitions": "The barrier for holes is the channel's valence edge less the insulator's, and that for electrons is the insulator's conduction edge less the channel's. By our own rule, the glass's valence edge passes over one filled level for every 20 anions, which in oxides usually puts it 0.2 to 0.7 eV under the highest, and with nitrogen can put it further. Its conduction edge passes over up to as many empty levels that are spread over fewer than ten atoms.", "run_times": ["r²SCAN and HSE06 on the channel's crystal (8 atoms): 8 s on 16 vCPUs (Intel Xeon).", "melt, quench and vibrations of the glass with PET-MAD, 6 runs (125 atoms): 1,231 to 2,042 s each on 4 vCPUs (AMD EPYC, Intel Xeon).", "r²SCAN relaxation of the glass in the DFT code, 6 runs (125 atoms): 107 to 1,003 s each on 16 vCPUs (AMD EPYC, Intel Xeon).", "levels of the glass in the DFT code, once with HSE06 and twice with dielectric-dependent PBE0, 6 runs (125 atoms): 132 to 288 s each on 16 vCPUs (AMD EPYC, Intel Xeon).", "melt and quench of the insulator on the channel with PET-MAD, 10 runs (300 atoms): 664 to 3,143 s each on 16 vCPUs (AMD EPYC, Intel Xeon).", "r²SCAN relaxation of the stack in the DFT code, 10 runs (396 atoms): 184 to 612 s each on 16 vCPUs (Intel Xeon)."]}